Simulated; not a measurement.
{"formula": "TiC5H5Cl3", "space_group": "P2_1/m", "property": "effective masses", "method": {"name": "r²SCAN+rVV10 without spin–orbit coupling or phonons, as the bare bands' conductivity masses, averaged over each edge's carriers at 300 K", "program": "The DFT code and BoltzTraP2 26.3.1"}, "notes": ["A carrier's mass is the harmonic mean over directions.", "The distance to the next band is the least at one k-point, among the states within 0.1 eV of the edge.", "A density-of-states mass gives the effective density of states at 300 K, and can lie under the conductivity mass where a band isn't parabolic.", "Coordinates of k are in the reciprocal axes of the conventional cell.", "The remaining notes are on the crystal's structure and ground state.", "In a crystal of molecules, the gap in r²SCAN+rVV10 was typically 35 to 45% narrower than by G₀W₀ in our tests."], "values": {"electron_mass_mₑ": 18, "electron_masses_by_direction_mₑ": {"at 17° from the normal to the bc plane": 16, "along b": 16, "at 17° from c": 22}, "electron_density_of_states_mass_mₑ": 15, "effective_density_of_conduction_states_at_300_K_per_cm3": 1.4e+21, "conduction_bottom_at": "near k = (0, 0.37, 0.5)", "distance_to_the_next_conduction_band_eV": 0.0, "hole_mass_mₑ": 4.6, "hole_masses_by_direction_mₑ": {"at 16° from a": 1.9, "at 16° from the normal to the ab plane": 9.3, "along b": 49}, "hole_density_of_states_mass_mₑ": 8.3, "effective_density_of_valence_states_at_300_K_per_cm3": 6e+20, "valence_top_at": "zone-boundary point k = (0, 0, 0.5)", "distance_to_the_next_valence_band_eV": 0.0}, "structure": {"cell": {"a": 6.52, "b": 10.371, "c": 6.459, "beta": 117.09}, "sites": [["Ti", "2e", 0.02, 0.25, 0.1491], ["C", "2e", 0.6342, 0.25, 0.8658], ["C", "4f", 0.277, 0.682, 0.7655], ["C", "4f", 0.3305, 0.6398, 0.9932], ["H", "2e", 0.594, 0.25, 0.6844], ["H", "4f", 0.2328, 0.6207, 0.6162], ["H", "4f", 0.3339, 0.5408, 0.0471], ["Cl", "2e", 0.0998, 0.25, 0.8481], ["Cl", "4f", 0.222, 0.0817, 0.3607]], "relaxed_in": "r²SCAN+rVV10", "starting_structure": "a measured one from the Crystallography Open Database"}, "ground_state": {"method": "r²SCAN+rVV10", "program": "dft", "energy_above_hull_meV_per_atom": 108, "magnetic_order": "none"}, "notes_on_the_results": {"notes": ["Two bands meet at the conduction bottom, to within 5 meV.", "The valence band comes within 0.02 eV of its top at a point near k = (0, 0.37, 0.5) too.", "The remaining notes are on the crystal's structure and ground state.", "Its volume ends 6% smaller than in the measured structure from which it began. The calculation leaves out thermal and zero-point expansion."], "on_the_method": {"known_error": "We have no test on crystals of molecules or on bands as narrow as its electrons' and holes', whose masses depend strongly on the functional, and whose real carriers often hop as small polarons."}}, "run_times": {"this_property": ["r²SCAN+rVV10 single point with band energies, 5 runs (28 atoms, 24 k-points): from 8 s (bands at 50 k-points) to 31 s (bands at 320 k-points) on 16 vCPUs (AMD EPYC), summing to 1.7 min.", "r²SCAN+rVV10 single point with band energies (28 atoms, 24 k-points, bands at 2 k-points): 9 s on 4 vCPUs (AMD EPYC).", "BoltzTraP2, band interpolation and Boltzmann transport (28 atoms, 10 bands, 422 irreducible k-points): 9 s on 4 vCPUs (AMD EPYC).", "Together these used 29 vCPU-minutes."]}}